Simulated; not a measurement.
{"formula": "Ta3W2Cr", "space_group": "Cmmm", "property": "Bader charges", "method": {"name": "r²SCAN, with Bader's analysis of the density", "program": "our DFT code", "known_error": "In our tests on over 100 crystals, our DFT code's and VASP's mean charges of an element differed by 0.01 e in the median, and by about 0.3 e at most, in perchlorates, where our DFT code's match a calculation with all the electrons."}, "notes": ["Sites are numbered by element in the order of the structure's list, and are given only where an element's atoms differ by 0.05 e or more.", "A Bader charge is not an oxidation state: in a salt it's usually smaller, and in an alloy it also counts how the atoms share the space.", "Our own script averages the atoms' charges, and gives any maximum of the density on a bond between two like atoms of a non-metal or metalloid to those atoms.", "Electrons between the atoms, as in an electride, count as an atom's unless the density has a maximum there.", "The values leave out spin–orbit coupling.", "The remaining notes are on the crystal's structure and ground state.", "r²SCAN puts the magnetic metals Cr, Fe and Co too low in energy beside many of their compounds, so one that has been made can seem unstable, most of all where that element is among its competing phases.", "r²SCAN can give a metal moments that are too large, or that the real one lacks, and can choose the wrong order."], "structure": {"cell": {"a": 4.516, "b": 13.576, "c": 6.377}, "sites": [["Ta", "4k", 0, 0, 0.2523], ["Ta", "8n", 0, 0.332, 0.2539], ["W", "2b", 0.5, 0, 0], ["W", "2c", 0.5, 0, 0.5], ["W", "4i", 0, 0.1669, 0], ["Cr", "4j", 0, 0.1699, 0.5]], "relaxed_in": "r²SCAN", "starting_structure": "a calculated one from the Alexandria database"}, "values": {"mean_charges_e": {"Ta": 0.59, "W": -0.84, "Cr": -0.1}, "charges_of_unlike_sites_e": {"Ta1": 0.63, "Ta2": 0.57, "W1": -0.66, "W2": -1.01, "W3": -0.84}, "mean_basin_volumes_Å3": {"Ta": 15.3, "W": 19.1, "Cr": 13.5}}, "ground_state": {"method": "r²SCAN", "program": "our DFT code", "energy_above_hull_meV_per_atom": 62, "magnetic_order": "antiferromagnetic"}, "run_times": {"this_property": ["Our DFT code, r²SCAN single point with Bader charges (24 atoms, 288 k-points, spin-polarised): 1.7 min on 16 vCPUs (AMD EPYC)."]}}